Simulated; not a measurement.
{"material": "amorphous SiO₂/largely crystalline HfO₂ with an oxide layer of Na", "family": "dipole layers between amorphous silica and largely crystalline hafnia", "design": {"dopant": "Na", "codopant": null, "share": 50}, "added_cations_1e14_per_cm2": {"Na": 7.26}, "method": "Learned potentials made this structure. NEP89 quenched the two films, and PET-MAD relaxed them, and then, with every mass set to 25 u, melted the middle of the stack at 5000 K, held it at 3200 K for 4.5 ps, cooled it to 1400 K in 9 ps and then to 100 K, and relaxed it. r²SCAN at 500 eV (PAW, Γ point, dipole correction) then relaxed it for up to 12 steps, towards 0.12 eV/Å. Atoms tagged 0 stayed where the potentials put them, and those tagged 2 moved as one body. The undoped stacks' and crystalline oxides' values were calculated beforehand in the DFT code, with the same PAW files. A threshold shift is the vacuum step of a blank, which is the same stack with a layer of HfO₂, less this stack's.", "check_against_measurements": "This method missed its check: for six elements, differences between mean shifts were 0.32 V off, where 0.25 was allowed and predicting no change gives 0.44. That supports a large change's direction, and not its size. The other quantities are unchecked. No measured shift was compared for Na.", "limits": "There is no silicon channel, gate metal or fixed charge, and the layer was put at the interface by hand. The potentials have no explicit long-range electrostatics. PET-MAD's energies favour large dipoles more than r²SCAN's do, so it probably exaggerates differences between layers. The slab's free faces can set its gap. The melt's height is fixed by an assumed volume for each oxide, which the added thickness mostly repeats.", "note": "This is one small glass. Its step scatters from glass to glass by 0.6 to 1.2 V, depending on the layer, so only the mean of many is a prediction. A state's shares are as the DFT code divides it among the atoms, and another division would give other shares.", "zero_of_the_shifts": "The blank only adds HfO₂ to HfO₂, which should shift nothing, yet its vacuum step lies 0.26 ± 0.05 V from that of the stack with no layer, for an unknown cause. So the zero of these shifts is unsure by about that much, and those from the blank were mostly more negative than the measured ones.", "threshold_shift_of_all_cells_V": {"mean": -1.595, "standard_error": 0.097, "cells": 127, "mean_from_the_stack_with_no_layer": -1.33}, "r2SCAN": {"vacuum_step_hafnia_less_silica_eV": -1.218, "slab_gap_eV": 3.658, "highest_filled_state_shares": {"Si": 0.04, "O": 0.94, "Hf": 0.01, "Na": 0.01}, "lowest_empty_state_shares": {"Si": 0.0, "O": 0.39, "Hf": 0.61, "Na": 0.0}, "threshold_shift_V": -0.325, "largest_force_left_eV_per_angstrom": 0.055, "dopants": {"Na": {"effective_coordination_number": 4.17, "oxygen_bond_angstrom": 2.388, "share_of_its_oxygens_on_Si": 0.78, "share_of_its_oxygens_on_Hf": 0.44}}, "Si_O_Si_bridges": 42, "oxygens_on_one_Si": 12, "O_O_bonds": 0}, "structure_from_the_learned_potentials": {"cell_angstrom": [10.5, 10.5, 28.0], "elements": "Si O Si Si Si O O O O Si O O Si O O O O O Si O O Si O O Si Si O Si O Si O O O O Si O O Si O Si O O O Si Si O Si Si Si O Si O O O Si O O O O O O O O Si O O O O O Si O O Hf O Hf O O O O O O Hf O O O Hf Hf O Hf O O Hf Hf Hf O O Hf O Hf O O Hf Hf Hf O Hf O O O Hf O O Hf Hf Hf O O O O O O Hf O O Hf O O O O O O O O O O Hf O O Hf Hf O O O O Na Na Na Na O O O O Na Na Na Na", "tags": "000010011100010000011100110110011101101110000110110000111001101111001000221212122212212122222111211121122122221122122121122111222221111112111111111111111111", "positions_angstrom": [[8.664, 9.329, 6.176], [10.185, 8.838, 6.116], [7.684, 6.596, 6.03], [7.259, 2.282, 8.456], [0.312, 1.669, 14.204], [2.057, 10.131, 6.098], [5.978, 1.662, 7.662], [2.165, 6.228, 11.418], [5.642, 7.494, 12.098], [2.787, 2.353, 9.041], [9.453, 3.037, 5.183], [3.985, 9.291, 7.573], [4.941, 5.082, 6.203], [10.215, 10.489, 9.535], [10.035, 4.465, 7.432], [1.264, 8.725, 8.161], [8.048, 9.364, 7.697], [1.68, 3.224, 8.229], [7.469, 8.053, 8.496], [5.319, 10.057, 12.83], [3.36, 7.584, 9.532], [2.448, 7.72, 10.881], [6.226, 5.941, 5.686], [8.746, 0.332, 5.566], [5.238, 4.43, 9.165], [6.452, 6.467, 11.092], [8.416, 2.32, 7.34], [9.196, 0.822, 10.49], [4.098, 3.27, 9.391], [5.539, 1.998, 6.116], [4.389, 0.881, 5.846], [10.303, 5.382, 12.408], [8.782, 8.955, 18.755], [7.855, 1.445, 9.697], [3.386, 0.126, 6.887], [2.211, 1.66, 10.383], [0.443, 5.008, 9.854], [2.026, 5.938, 6.05], [8.586, 0.064, 11.727], [4.843, 8.912, 11.855], [6.721, 3.694, 9.066], [6.88, 1.986, 5.193], [7.811, 8.13, 5.428], [4.512, 8.522, 8.874], [0.859, 4.606, 8.346], [10.086, 2.188, 10.888], [1.136, 2.175, 11.466], [1.22, 8.806, 6.54], [1.011, 5.114, 11.419], [5.327, 5.517, 10.335], [9.922, 4.499, 5.803], [8.8, 5.603, 5.408], [1.813, 5.718, 7.651], [5.887, 7.891, 8.355], [10.294, 8.256, 15.526], [1.654, 3.677, 11.766], [9.394, 7.989, 9.217], [4.932, 5.23, 7.806], [3.539, 5.602, 5.584], [3.239, 8.568, 12.024], [1.158, 1.22, 12.76], [0.9, 5.006, 5.287], [4.97, 9.402, 10.236], [0.147, 8.911, 9.346], [1.044, 8.517, 10.689], [1.266, 8.963, 15.307], [4.967, 3.49, 5.892], [1.839, 7.519, 5.797], [8.264, 6.696, 17.884], [8.409, 1.913, 5.769], [7.998, 6.759, 7.644], [3.024, 1.074, 8.13], [6.303, 5.246, 21.291], [7.415, 3.496, 21.001], [1.83, 1.689, 17.125], [10.136, 10.493, 20.803], [8.314, 5.239, 15.272], [7.746, 1.747, 22.815], [5.78, 3.814, 16.885], [4.937, 1.743, 22.767], [10.135, 3.489, 20.799], [3.639, 10.493, 22.39], [0.556, 5.333, 18.959], [2.167, 10.492, 20.998], [7.416, 10.498, 21.002], [2.037, 8.824, 17.357], [1.051, 1.743, 21.28], [6.027, 5.306, 19.109], [1.053, 8.743, 21.283], [2.495, 8.744, 22.813], [2.494, 1.746, 22.806], [8.891, 3.493, 22.388], [1.053, 5.242, 21.281], [9.86, 3.27, 18.718], [1.633, 1.671, 15.176], [6.239, 10.22, 17.06], [6.304, 8.747, 21.289], [8.752, 8.815, 15.889], [9.929, 7.159, 18.746], [8.312, 4.062, 17.958], [4.887, 10.496, 20.807], [4.572, 6.956, 18.598], [1.979, 5.025, 17.402], [8.89, 10.495, 22.39], [7.748, 5.244, 22.817], [9.986, 0.044, 18.78], [10.189, 1.744, 22.76], [4.937, 5.245, 22.766], [2.165, 6.993, 20.999], [6.301, 1.746, 21.29], [3.286, 0.214, 17.293], [8.805, 1.555, 18.55], [3.64, 6.992, 22.391], [3.637, 3.493, 22.39], [4.908, 10.358, 18.557], [10.134, 6.992, 20.799], [4.937, 8.743, 22.763], [3.6, 8.753, 18.775], [2.494, 5.243, 22.812], [0.88, 8.702, 19.15], [5.583, 1.759, 19.05], [8.893, 6.994, 22.391], [7.747, 8.75, 22.817], [5.907, 7.05, 16.956], [4.82, 3.664, 18.619], [1.324, 5.277, 15.537], [4.886, 6.994, 20.806], [10.189, 5.241, 22.756], [4.886, 3.493, 20.808], [2.166, 3.495, 20.995], [10.189, 8.738, 22.759], [9.731, 0.562, 14.438], [0.562, 3.362, 17.168], [6.094, 8.663, 19.144], [3.487, 5.244, 18.901], [7.318, 8.547, 17.375], [2.892, 6.942, 17.208], [7.415, 6.997, 21.006], [10.205, 5.17, 14.491], [7.167, 5.248, 16.932], [0.659, 10.482, 17.233], [10.007, 7.269, 14.274], [0.904, 1.703, 19.181], [0.263, 7.501, 16.96], [7.734, 10.348, 13.941], [8.617, 3.673, 12.231], [7.123, 1.906, 17.163], [6.354, 0.555, 11.114], [7.465, 5.541, 11.873], [7.291, 7.468, 10.114], [10.198, 3.169, 14.0], [3.121, 3.238, 17.5], [7.705, 6.868, 13.708], [8.894, 5.91, 9.834], [2.961, 10.425, 14.0], [10.49, 9.46, 12.774]]}, "structure_after_r2SCAN": {"cell_angstrom": [10.5, 10.5, 28.0], "elements": "Si O Si Si Si O O O O Si O O Si O O O O O Si O O Si O O Si Si O Si O Si O O O O Si O O Si O Si O O O Si Si O Si Si Si O Si O O O Si O O O O O O O O Si O O O O O Si O O Hf O Hf O O O O O O Hf O O O Hf Hf O Hf O O Hf Hf Hf O O Hf O Hf O O Hf Hf Hf O Hf O O O Hf O O Hf Hf Hf O O O O O O Hf O O Hf O O O O O O O O O O Hf O O Hf Hf O O O O Na Na Na Na O O O O Na Na Na Na", "tags": "000010011100010000011100110110011101101110000110110000111001101111001000221212122212212122222111211121122122221122122121122111222221111112111111111111111111", "positions_angstrom": [[8.664, 9.329, 6.176], [10.185, 8.838, 6.116], [7.684, 6.596, 6.03], [7.259, 2.282, 8.456], [0.313, 1.715, 14.185], [2.057, 10.131, 6.098], [5.978, 1.662, 7.662], [2.186, 6.236, 11.424], [5.629, 7.496, 12.086], [2.787, 2.353, 9.04], [9.453, 3.037, 5.183], [3.985, 9.291, 7.573], [4.941, 5.082, 6.203], [10.222, 10.497, 9.532], [10.035, 4.465, 7.432], [1.264, 8.725, 8.161], [8.048, 9.364, 7.697], [1.68, 3.224, 8.229], [7.469, 8.053, 8.496], [5.333, 10.063, 12.819], [3.358, 7.589, 9.533], [2.45, 7.729, 10.883], [6.226, 5.941, 5.686], [8.746, 0.332, 5.566], [5.237, 4.428, 9.164], [6.445, 6.467, 11.092], [8.416, 2.32, 7.34], [9.202, 0.837, 10.481], [4.099, 3.267, 9.388], [5.539, 1.998, 6.116], [4.389, 0.881, 5.846], [10.311, 5.415, 12.381], [8.858, 9.025, 18.688], [7.853, 1.438, 9.689], [3.386, 0.126, 6.887], [2.209, 1.662, 10.381], [0.453, 5.022, 9.849], [2.026, 5.938, 6.05], [8.597, 0.083, 11.724], [4.849, 8.92, 11.847], [6.72, 3.695, 9.059], [6.88, 1.986, 5.193], [7.811, 8.13, 5.428], [4.512, 8.522, 8.874], [0.859, 4.606, 8.346], [10.084, 2.212, 10.86], [1.129, 2.19, 11.451], [1.22, 8.806, 6.54], [1.026, 5.127, 11.406], [5.324, 5.509, 10.339], [9.922, 4.499, 5.803], [8.8, 5.603, 5.408], [1.813, 5.718, 7.651], [5.887, 7.891, 8.355], [10.365, 8.296, 15.479], [1.661, 3.688, 11.754], [9.388, 8.004, 9.219], [4.932, 5.23, 7.806], [3.539, 5.602, 5.584], [3.242, 8.587, 12.019], [1.127, 1.231, 12.74], [0.9, 5.006, 5.287], [4.972, 9.41, 10.229], [0.148, 8.916, 9.347], [1.041, 8.514, 10.688], [1.323, 9.023, 15.245], [4.967, 3.49, 5.892], [1.839, 7.519, 5.797], [8.321, 6.766, 17.86], [8.409, 1.913, 5.769], [7.998, 6.759, 7.644], [3.024, 1.074, 8.13], [6.37, 5.312, 21.233], [7.481, 3.562, 20.943], [1.897, 1.751, 17.071], [10.202, 10.56, 20.745], [8.399, 5.288, 15.264], [7.812, 1.813, 22.757], [5.858, 3.862, 16.831], [5.003, 1.81, 22.709], [10.202, 3.555, 20.741], [3.705, 10.559, 22.332], [0.637, 5.399, 18.906], [2.233, 10.559, 20.94], [7.483, 10.564, 20.944], [2.116, 8.891, 17.319], [1.118, 1.809, 21.222], [6.09, 5.368, 19.045], [1.12, 8.809, 21.225], [2.561, 8.81, 22.755], [2.56, 1.812, 22.748], [8.957, 3.559, 22.33], [1.119, 5.308, 21.223], [9.938, 3.341, 18.661], [1.651, 1.707, 15.133], [6.308, 10.277, 16.993], [6.37, 8.814, 21.231], [8.82, 8.842, 15.839], [9.996, 7.222, 18.692], [8.389, 4.157, 17.956], [4.954, 10.562, 20.749], [4.639, 7.018, 18.54], [2.056, 5.086, 17.345], [8.957, 10.562, 22.332], [7.814, 5.31, 22.759], [10.058, 0.111, 18.723], [10.255, 1.81, 22.702], [5.004, 5.311, 22.708], [2.232, 7.059, 20.941], [6.367, 1.813, 21.232], [3.357, 0.282, 17.242], [8.897, 1.626, 18.456], [3.706, 7.058, 22.333], [3.703, 3.559, 22.332], [4.985, 10.426, 18.49], [10.2, 7.058, 20.741], [5.003, 8.809, 22.705], [3.673, 8.82, 18.719], [2.56, 5.309, 22.754], [0.953, 8.763, 19.096], [5.658, 1.82, 18.991], [8.959, 7.06, 22.333], [7.813, 8.816, 22.759], [5.972, 7.107, 16.903], [4.888, 3.719, 18.553], [1.409, 5.339, 15.474], [4.952, 7.06, 20.748], [10.255, 5.308, 22.698], [4.952, 3.56, 20.75], [2.232, 3.561, 20.937], [10.255, 8.805, 22.701], [9.693, 0.651, 14.447], [0.633, 3.432, 17.108], [6.164, 8.732, 19.085], [3.556, 5.304, 18.839], [7.384, 8.602, 17.324], [2.974, 7.009, 17.156], [7.482, 7.063, 20.948], [10.275, 5.223, 14.463], [7.227, 5.311, 16.908], [0.738, 10.534, 17.182], [10.076, 7.316, 14.222], [0.985, 1.765, 19.118], [0.338, 7.551, 16.91], [7.706, 10.394, 13.937], [8.62, 3.696, 12.277], [7.205, 1.969, 17.076], [6.356, 0.576, 11.12], [7.461, 5.548, 11.878], [7.282, 7.47, 10.114], [10.242, 3.228, 13.968], [3.195, 3.296, 17.431], [7.746, 6.891, 13.69], [8.914, 5.94, 9.89], [2.91, 10.361, 13.973], [10.442, 9.495, 12.763]]}, "run_times": ["melt and quench of 2 cells with the learned potential PET-MAD, 64 runs (156 atoms): 2,113 to 5,849 s each on 4 vCPUs (AMD EPYC, Intel Xeon).", "r²SCAN relaxation, 127 runs (156 atoms): 108 to 734 s each on 16 vCPUs (AMD EPYC, Intel Xeon).", "HSE06 single point, 4 runs (156 atoms): 373 to 751 s each on 16 vCPUs (AMD EPYC, Intel Xeon)."]}